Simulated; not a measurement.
{"formula": "Mg2Ti2Pt3", "space_group": "R3m", "property": "Bader charges", "method": {"name": "r²SCAN, with Bader's analysis of the density", "program": "our DFT code", "known_error": "In our tests on over 100 crystals, our DFT code's and VASP's mean charges of an element differed by 0.01 e in the median, and by about 0.3 e at most, in perchlorates, where our DFT code's match a calculation with all the electrons."}, "notes": ["Sites are numbered by element in the order of the structure's list, and are given only where an element's atoms differ by 0.05 e or more.", "A Bader charge is not an oxidation state: in a salt it's usually smaller, and in an alloy it also counts how the atoms share the space.", "Our own script averages the atoms' charges, and gives any maximum of the density on a bond between two like atoms of a non-metal or metalloid to those atoms.", "Electrons between the atoms, as in an electride, count as an atom's unless the density has a maximum there.", "The values leave out spin–orbit coupling."], "caution": "The crystal's structure or ground state is in some doubt; see the notes after the results.", "structure": {"cell": {"a": 4.388, "c": 21.272}, "sites": [["Mg", "3a", 0, 0, 0], ["Mg", "3a", 0, 0, 0.4902], ["Ti", "3a", 0, 0, 0.2401], ["Ti", "3a", 0, 0, 0.747], ["Pt", "3a", 0, 0, 0.3671], ["Pt", "3a", 0, 0, 0.6191], ["Pt", "3a", 0, 0, 0.8701]], "relaxed_in": "r²SCAN", "starting_structure": "a calculated one from the Open Quantum Materials Database"}, "values": {"mean_charges_e": {"Mg": 1.59, "Ti": 1.55, "Pt": -2.09}, "charges_of_unlike_sites_e": {"Ti1": 1.58, "Ti2": 1.52, "Pt1": -2.37, "Pt2": -1.63, "Pt3": -2.27}, "mean_basin_volumes_Å3": {"Mg": 5.5, "Ti": 10.7, "Pt": 28.6}}, "ground_state": {"method": "r²SCAN", "program": "our DFT code", "energy_above_hull_meV_per_atom": 36, "magnetic_order": "none"}, "notes_on_the_results": {"notes": ["The remaining notes are on the crystal's structure and ground state.", "The ground state's bands, in r²SCAN, touch or overlap only slightly, and that functional can close a real gap.", "Spin–orbit coupling takes the ground state's density of states at the Fermi level from 0.03 to 0.12 per eV per atom."]}, "run_times": {"this_property": ["Our DFT code, r²SCAN single point with Bader charges (7 atoms, 392 k-points): 17 s on 4 vCPUs (AMD EPYC)."]}}